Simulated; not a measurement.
{"title": "Selective deposition: HfCl₄ [hafnium tetrachloride] on a layer of the inhibitor Hacac [acetylacetone (enol)] on bare Mo(110)", "layer": {"each_molecule_binds_by": "Hacac → C₅H₇O₂* + ½ H₂", "molecules_in_the_full_cell": 5, "molecules_per_nm2": 3.3, "note": "The layer is taken as given here, whether or not it would form and last at a process's temperature."}, "notation": "A star marks what is bound to the surface, and an inhibitor's group is written as its formula in square brackets.", "series": [{"series": "Selective deposition: HfCl₄ [hafnium tetrachloride] on a layer of Hacac [acetylacetone (enol)] on each surface", "what_changes": "the surface"}, {"series": "Selective deposition: each precursor on a layer of Hacac [acetylacetone (enol)] on bare Mo(110)", "what_changes": "the precursor"}, {"series": "Selective deposition: HfCl₄ [hafnium tetrachloride] on a layer of each inhibitor on bare Mo(110)", "what_changes": "the inhibitor"}], "method": {"slab": "The slab was cut from the bulk crystal, with 4 atomic layers. The lowest 2 are held at the bulk's places. Its pattern was then repeated in a wider cell. Learned potentials proposed the layer's packing. For this record DFT relaxed all but the 44 held atoms of the slab's 158 (Mo₈₈C₂₅H₃₅O₁₀), in a periodic cell of 12.96 by 13.34 Å at 117° (1.54 nm²) that is 27.5 Å high. Those atoms and that height are the full layer's.", "dft": "Plane-wave PAW DFT, with a cutoff of 540 eV (around which the plane waves fade out), a 2×2 mesh of k-points shifted from Γ by 0.5 and 0.5 of a step, Gaussian smearing of 0.2 eV and a dipole correction. Each gas is one molecule in a box, at the same cutoff. Structures were converged on r²SCAN+rVV10's own forces, to 0.05 eV/Å, or at worst 0.1, unless a doubt says otherwise, by our optimiser, in which a learned potential only chooses the next point. Each energy is then a single point with a search for lower electronic states, magnetic ones included. The values in optB88-vdW and rev-vdW-DF2 are such single points on r²SCAN+rVV10's structures, and not those methods' own minima or saddles.", "search": "The structures were proposed by the potential PET-MAD (PET-MAD-S 1.6, learned from r²SCAN without spin), with D3(BJ) added. For binding, the whole precursor was dropped on the layer from up to 32 starts, and the lowest were briefly annealed with the layer. A reaction's own start counts as bound too, unless the potential's way in to it has a hump that would hinder it. A lower start behind such a hump is noted, or listed as a reaction if it binds by over 1.8 eV. Each search's energies count from the lowest, in DFT, of a few forms of the layer alone, among them any lower one that it had itself made. These reactions were searched, unless a note says otherwise: the sort that is fastest on the clean face and up to two others, at the roomiest places that the layer leaves, and the likeliest of a few sorts of attack on the inhibitor. For each, the precursor was lowered into the layer from up to 32 starts, held with its bonds half made, and annealed. The lowest structures were climbed to saddles, or scanned along those bonds. Where the top was low, the precursor was also drawn back out by stages, to look for a higher point on its way in. DFT then converged the best path's top and its products, but didn't follow the path between them. A saddle has a negative curvature in DFT along the reacting bonds, and may have soft unstable motions besides. Where none was reached, the top is a structure that springs held, without the springs' energy, which can lie above or below the true saddle. Where the way in has a top too, the values are for the one whose free energy at 500 K is estimated to be higher, and each rate takes whichever is higher by its own method and temperature. A second learned potential also annealed some of the best structures, and its structure is used where DFT found that clearly lower. A lower pose or path, or another reaction altogether, may exist.", "states": "All of these are r²SCAN+rVV10's, unless a key names another method. An atom's number is its place in the cell, and a bonded neighbour is any atom within about 1.3 times the sum of the covalent radii, which at a saddle can be a mere contact. Energies count from the surface before the step, with any arriving gas far away. The dipole is the whole cell's, and is positive where its positive end is on top. The room above a site is the mean distance to the inhibitors' nearest heavy atom from points 1.5, 3 and 4.5 Å above it, each counted up to 6 Å. Positions are those of the precursor and the atoms that hold it, with the vacuum along +z.", "rates": "Rates are by transition-state theory, from each named method's energies on r²SCAN+rVV10's structures, with a value for each temperature. The spread is the range of the methods' logarithms. rev-vdW-DF2 and optB88-vdW are close kin, so their agreement shows little. Gases are ideal, with their translation, rigid rotation, symmetry number and spin. Vibrations from the clean face are r²SCAN+rVV10's harmonic ones for the same sort of state without the inhibitor, so they leave out any entropy that crowding takes. Estimated vibrations come from a rule of ours, which turns a gas's rigid motions into soft vibrations and is fitted to calculated ones, so their prefactors are only typical ones. On 919 calculated states, most of them outside that fit, it misses the free energy's thermal part by 12% on average (about 13-fold in a rate at 280 °C), and by far more with bulky ligands, so it's shifted to match a like calculated state where there is one. Every site is taken to cover 0.2 nm², to match the calculated one, to ignore its neighbours and to trap each molecule that strikes it while it's empty. Desorption follows from that by detailed balance. “At once” marks a constant over kT/h, about 10¹³ s⁻¹, where this theory fails and no spread is given. A reaction's rate is how fast an unreacted site is converted for good, if that were its only reaction. A product can fall back until its by-product leaves, or until a further step uses it up, which is assumed to take a second. Only the time that a site spends unreacted is counted, so a rate can exceed that step's. The rate includes the wait for a molecule, so it can't exceed the collisions, and methods that all reach that limit may still differ on the barrier. Tunnelling, other conformers and a weakly bound molecule's free gliding are left out, so the spread isn't the whole error. These are single steps on an ideal face, and not rates of growth."}, "known_errors": ["This method's transition states missed our check against measurements: r²SCAN+rVV10 put 18 of 19, mostly of small molecules on silicon and metals, lower against the gas than experiments do, and was off by 0.38 eV on average (76% of their mean size, or 3.7 decades in a rate at 250 °C), and rev-vdW-DF2 by 0.30 eV (59%). A second check judged r²SCAN+rVV10's mean errors by pass marks that we fixed beforehand. Its measurements are mostly of small molecules, and its desorptions mostly of weakly bound ones, near 200 K. The 55 free-energy barriers to desorption from metals were 22% off, mostly too high, which passes, but is no better than guessing one value for all (rev-vdW-DF2 was 30% off, mostly too low, and misses). Without Au and Ag r²SCAN+rVV10's error is 32%, which would miss. The 31 on bare oxides and graphite were 18% off, which passes (rev-vdW-DF2 was 29% off, and misses). The 20 prefactors of desorption were 1.5 decades off, mostly too high, which only just passes, but is no better than guessing one value for all. The 16 free-energy barriers to a first reaction on metals were 26% off, mostly too low, which misses (rev-vdW-DF2 was 26% off, mostly too low, and misses). The 14 free-energy barriers to a layer's decomposition on metals were 51% off, mostly too high, which misses, and is no better than guessing one value for all (rev-vdW-DF2 was 50% off, and misses). The worst was four times too high, in a perfect layer that left its fragments no free site, and 3 more layers gave no value. The 10 chances that a precursor reacts at a collision were 4.2 decades off, too high in 8, which misses, and is no better than guessing one value for all (rev-vdW-DF2 was 4.0 decades off, too high in 8, and misses). About half of those references are our estimates from the dose that saturates a face, whereas the calculation is for its best site. The 12 chances that H₂ or CH₄ reacts at a collision with a metal were 1.6 decades off, too high in 12, which passes (rev-vdW-DF2 was 1.0 decades off, too high in 10, and passes). The 43 full layers' densities were 27% off, which misses. On metals the outcome was right for 42 of 43 molecules that react on heating, and 18 of 27 that leave whole, which misses. Another 5 of its slowest cases hadn't ended. No rate was checked for a precursor of Mo, Ru or Hf, on a native oxide, or for any precursor on a layer.", "The layer is one packing in a small periodic cell, on an ideal slab, and a missing molecule repeats in every cell. A real layer has a range of gaps, and boundaries and dirt, and can spread aside to make room. A co-reactant can also change it, as by hydrolysing a silane's remaining ligands. So these numbers don't say whether a real film grows. No barrier in a layer has been checked against a measurement.", "Forty cases on layers were searched again, from another seed and with twice the effort. In r²SCAN+rVV10, 76 bound states moved by 0.06 eV on average (5% of the binding), and three were lower by 0.2 to 0.9 eV. 126 reactions' tops moved by 0.15 eV (13% of their mean distance from the gas's level): 12 were lower by 0.2 to 1.3 eV, and 14 higher by 0.2 to 1.0. So the fastest rate at 250 °C moved over a hundredfold on 17 of 75 faces. Both searches share their potentials and their rules for sites, and can miss the same path.", "Outside the rates, energies are electronic ones, extrapolated to no smearing, with no zero-point, thermal or entropy terms and no spin–orbit coupling. They hold for this slab and coverage, and the slab's size wasn't varied for this case.", "These are calculated steps on ideal slabs, and no forecast of whether or where a film grows, even where the methods agree. A rule that we built on such steps called 22 of 50 published cases of selective deposition rightly (44%), where always saying “no selectivity” gets 25."], "on_the_full_layer": {"the_layer_alone": {"room_above_the_roomiest_site_Å": 2.3, "work_function_eV": 3.09, "dipole_e_Å": 1.48}, "binding": {"value": {"quantity": "adsorption energy of the whole precursor, which is negative where it binds", "eV": {"r²SCAN+rVV10": -0.51, "optB88-vdW": -0.6, "rev-vdW-DF2": -0.41}, "agreement": "The slab's 3 methods with dispersion agree on the sign, and span 0.19 eV, or 37% of r²SCAN+rVV10's value."}, "held_by": "no bond or hydrogen bond, going by distances", "shortest_distances_Å": {"its Hf to an inhibitor's H": 2.56}, "height_of_its_Hf_above_the_undisturbed_layer's_highest_heavy_atom_Å": 2.5, "bader_charge_of_the_bound_molecule_e": -0.03}, "reactions": [{"sort": "scission of its Hf–Cl bond", "equation": "HfCl₄ → HfCl₃* + Cl*", "outcome": "Its products didn't keep their bonds as DFT relaxed them."}, {"sort": "an attack at the O that anchors the inhibitor, with a ligand going to the face's Mo", "equation": "[C₅H₇O₂]* + HfCl₄ → Cl* + [C₅H₇O₂]HfCl₃*", "outcome": "Its products didn't keep their bonds as DFT relaxed them."}], "rates": {"celsius": [150, 250, 350], "gas_pressure_Pa": 10, "log10_collisions_with_a_site_per_second": [4.2, 4.1, 4.1], "the_whole_molecule": {"vibrations": "estimated", "entropy_of_adsorption_J_per_mol_K_at_250_C_and_1_bar": -164, "desorption": {"log10_prefactor_per_second_at_250_C": 16.5, "arrhenius_activation_energy_eV_at_250_C": {"r²SCAN+rVV10": 0.39, "optB88-vdW": 0.48}, "log10_rate_constant_per_second": {"r²SCAN+rVV10": [11.8, 12.7, "at once"], "rev-vdW-DF2": [12.9, "at once", "at once"], "optB88-vdW": [10.7, 11.8, 12.5], "spread": [2.2, null, null]}}, "log10_share_of_sites_taken_if_it_did_not_react": {"r²SCAN+rVV10": [-7.6, -8.6, -9.2], "rev-vdW-DF2": [-8.7, -9.5, -10.0], "optB88-vdW": [-6.5, -7.7, -8.5], "spread": [2.2, 1.8, 1.5]}}}, "notes_on_the_results": {"doubts": ["No reaction with lasting products was found, which doesn't show that there is none."]}}, "on_the_layer_with_one_molecule_missing": {"the_layer_alone": {"room_above_the_roomiest_site_Å": 2.4, "work_function_eV": 3.39, "dipole_e_Å": 1.23}, "binding": {"value": {"quantity": "adsorption energy of the whole precursor, which is negative where it binds", "eV": {"r²SCAN+rVV10": -1.54, "optB88-vdW": -1.42, "rev-vdW-DF2": -1.25}, "agreement": "The slab's 3 methods with dispersion agree on the sign, and span 0.29 eV, or 19% of r²SCAN+rVV10's value."}, "held_by": "bonding of its Hf to an inhibitor's O, bonding of its Cl to the face's Mo and bonding of its Hf to the face's Mo", "shortest_distances_Å": {"its Hf to the face's Mo": 3.1, "its Cl to the face's Mo": 2.5, "its Hf to an inhibitor's O": 2.18}, "height_of_its_Hf_above_the_undisturbed_layer's_highest_heavy_atom_Å": -0.2, "bader_charge_of_the_bound_molecule_e": -0.3}, "reactions": [{"sort": "scission of its Hf–Cl bond", "equation": "HfCl₄ → HfCl₃* + Cl*", "outcome": "DFT converged a saddle, which in the learned potential leads from the whole precursor to the products. On the way in between the inhibitors, the potential found no hump that lay above both its own top of the reaction and a level 1.1 eV under the gas.", "values": [{"quantity": "energy of the saddle, from the layer and the gas apart", "eV": {"r²SCAN+rVV10": -1.46, "optB88-vdW": -1.2, "rev-vdW-DF2": -1.15}, "agreement": "The slab's 3 methods with dispersion agree on the sign, and span 0.31 eV, or 21% of r²SCAN+rVV10's value."}, {"quantity": "barrier, from the bound precursor to the saddle", "eV": {"r²SCAN+rVV10": 0.08, "optB88-vdW": 0.22, "rev-vdW-DF2": 0.1}, "agreement": "The slab's 3 methods with dispersion span 0.14 eV, about a value near zero."}, {"quantity": "that top less the same reaction's on the clean face, each from its own reactants apart, in its own cell and at its own best site, which needn't be the same one", "eV": {"r²SCAN+rVV10": 1.72, "optB88-vdW": 1.56, "rev-vdW-DF2": 1.69}, "agreement": "The slab's 3 methods with dispersion agree on the sign, and span 0.16 eV, or 9% of r²SCAN+rVV10's value."}, {"quantity": "reaction energy with all the products on the surface, from the layer and the gas apart", "eV": {"r²SCAN+rVV10": -1.74, "optB88-vdW": -1.41, "rev-vdW-DF2": -1.35}, "agreement": "The slab's 3 methods with dispersion agree on the sign, and span 0.39 eV, or 22% of r²SCAN+rVV10's value."}], "states": [{"state": "the reaction's top", "energy_eV": -1.46, "lengths_Å": {"Hf145–Cl146": 3.24, "Cl146–Mo77": 2.53}, "height_of_its_Hf_above_the_undisturbed_layer's_highest_heavy_atom_Å": -0.4, "bonded_neighbours_Å": {"Mo77": "Cl146 2.53, 10 Mo at 2.64 to 3.19", "Hf145": "O119 2.03, Cl148 2.36, Cl149 2.37, Cl147 2.38, Mo73 3.11, Mo70 3.41, Mo69 3.51", "Cl146": "Mo72 2.49, Mo77 2.53, Mo73 2.60"}, "bader_charges_e": {"Mo77": 0.14, "Hf145": 2.28, "Cl146": -0.65}, "work_function_eV": 3.91, "dipole_e_Å": 0.79}, {"state": "the products on the surface", "energy_eV": -1.74, "lengths_Å": {"Hf145–Cl146": 3.82, "Cl146–Mo77": 2.53}, "height_of_its_Hf_above_the_undisturbed_layer's_highest_heavy_atom_Å": -0.4, "bonded_neighbours_Å": {"Mo77": "Cl146 2.53, 10 Mo at 2.65 to 3.18", "Hf145": "O119 2.01, O91 2.08, Cl148 2.40, Cl149 2.40, Cl147 2.46, Mo70 3.16, Mo73 3.41, Mo74 3.43", "Cl146": "Mo72 2.50, Mo77 2.53, Mo73 2.60"}, "bader_charges_e": {"Mo77": 0.16, "Hf145": 2.4, "Cl146": -0.63}, "work_function_eV": 4.11, "dipole_e_Å": 0.61}], "positions_Å": {"the reaction's top": "Mo69 3.68 8.62 12.66; Mo70 3.45 5.89 12.69; Mo72 1.53 10.83 12.59; Mo73 1.06 8.10 12.71; Mo77 -1.14 10.27 12.57; O119 0.56 6.51 14.49; Hf145 2.13 7.28 15.52; Cl146 0.37 9.82 14.54; Cl147 3.59 9.14 15.20; Cl148 2.98 5.75 17.11; Cl149 0.82 8.25 17.23"}}], "not_searched": ["No further reaction was searched, since in the learned potential the precursor reacts freely with the face itself."], "rates": {"celsius": [150, 250, 350], "gas_pressure_Pa": 10, "log10_collisions_with_a_site_per_second": [4.2, 4.1, 4.1], "the_whole_molecule": {"vibrations": "estimated", "entropy_of_adsorption_J_per_mol_K_at_250_C_and_1_bar": -177, "desorption": {"log10_prefactor_per_second_at_250_C": 17.1, "arrhenius_activation_energy_eV_at_250_C": {"r²SCAN+rVV10": 1.43, "rev-vdW-DF2": 1.14, "optB88-vdW": 1.32}, "log10_rate_constant_per_second": {"r²SCAN+rVV10": [0.0, 3.3, 5.5], "rev-vdW-DF2": [3.5, 6.1, 7.8], "optB88-vdW": [1.4, 4.4, 6.5], "spread": [3.5, 2.8, 2.3]}}, "log10_share_of_sites_taken_if_it_did_not_react": {"r²SCAN+rVV10": [0.0, -0.1, -1.4], "rev-vdW-DF2": [-0.1, -2.0, -3.8], "optB88-vdW": [0.0, -0.5, -2.4], "spread": [0.1, 1.9, 2.4]}}, "reactions": [{"equation": "HfCl₄ → HfCl₃* + Cl*", "note": "By r²SCAN+rVV10 at 150 °C its product mostly falls back, so its rate rests on the assumed further step, and would be higher if that is quicker, as when its parts move apart on the metal or one of them desorbs.", "vibrations": "from the clean face and estimated", "over_its_transition_state_from_the_bound_molecule": {"log10_prefactor_per_second_at_250_C": 13.1, "arrhenius_activation_energy_eV_at_250_C": {"r²SCAN+rVV10": 0.12, "rev-vdW-DF2": 0.14, "optB88-vdW": 0.27}, "log10_rate_constant_per_second": {"r²SCAN+rVV10": [11.6, 11.9, 12.1], "rev-vdW-DF2": [11.4, 11.7, 12.0], "optB88-vdW": [9.9, 10.5, 11.0], "spread": [1.7, 1.4, 1.1]}}, "log10_reverse_rate_constant_per_second": {"r²SCAN+rVV10": [9.3, 10.0, 10.5], "rev-vdW-DF2": [10.2, 10.7, 11.1], "optB88-vdW": [10.1, 10.7, 11.1], "spread": [0.9, 0.7, 0.6]}, "log10_rate_of_first_reaching_its_product_per_site_per_second": {"r²SCAN+rVV10": [4.2, 4.1, 4.1], "rev-vdW-DF2": [4.2, 4.1, 4.1], "optB88-vdW": [4.2, 4.1, 4.1], "spread": [0.0, 0.0, 0.0]}, "log10_rate_per_site_per_second": {"r²SCAN+rVV10": [2.4, 1.9, 0.2], "rev-vdW-DF2": [1.2, -1.0, -2.9], "optB88-vdW": [-0.2, -0.6, -2.5], "spread": [2.6, 2.9, 3.1]}}]}}, "run_times": ["annealing of the layer with the learned potential PET-MAD and D3(BJ), 2 runs (144 to 158 atoms): 335 to 1,003 s each on 16 vCPUs (AMD EPYC).", "search for the precursor's poses on the layer with the learned potential PET-MAD and D3(BJ), 2 runs (149 to 163 atoms): 437 to 536 s each on 16 vCPUs (AMD EPYC).", "search for the precursor's reaction in the layer with the learned potential PET-MAD and D3(BJ), 3 runs (149 to 163 atoms): 1,768 to 3,147 s each on 16 vCPUs (AMD EPYC, Intel Xeon).", "r²SCAN+rVV10 relaxation of a molecule in the DFT code, with the learned potential PET-MAD choosing the steps (5 atoms): 19 s on 8 vCPUs (AMD EPYC).", "r²SCAN+rVV10 single point of a molecule in the DFT code, with a search for lower electronic states (5 atoms): 35 s on 8 vCPUs (AMD EPYC).", "r²SCAN+rVV10 relaxation, with the learned potential PET-MAD choosing the steps, 12 runs (144 to 163 atoms): 134 to 3,051 s each on 16 vCPUs (AMD EPYC, Intel Xeon).", "anneals by molecular dynamics, and relaxations with a learned potential, and not DFT, 8 runs (149 to 163 atoms): 69 to 200 s each on one shared H100.", "r²SCAN+rVV10 single point, with a search for lower electronic states, 11 runs (144 to 163 atoms): 1,029 to 2,816 s each on 16 vCPUs (AMD EPYC, Intel Xeon).", "r²SCAN+rVV10 search for a saddle in the DFT code, with the learned potential PET-MAD choosing the steps, 4 runs (149 to 163 atoms): 550 to 1,916 s each on 16 vCPUs (AMD EPYC, Intel Xeon).", "r²SCAN+rVV10 held relaxation, with the learned potential PET-MAD choosing the steps (163 atoms): 1,415 s on 16 vCPUs (AMD EPYC).", "rev-vdW-DF2 single point, with a search for lower electronic states, 11 runs (144 to 163 atoms): 488 to 2,772 s each on 16 vCPUs (AMD EPYC, Intel Xeon).", "optB88-vdW single point, with a search for lower electronic states, 11 runs (144 to 163 atoms): 442 to 2,771 s each on 16 vCPUs (AMD EPYC, Intel Xeon).", "rev-vdW-DF2 single point of a molecule in the DFT code, with a search for lower electronic states (5 atoms): 25 s on 8 vCPUs (AMD EPYC).", "optB88-vdW single point of a molecule in the DFT code, with a search for lower electronic states (5 atoms): 25 s on 8 vCPUs (AMD EPYC)."]}